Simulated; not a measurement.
{"material": "amorphous Sb₅₁Ge₁₁Te₃₈", "family": "selector and phase-change alloys", "design": {"base": "Sb", "second": "Ge", "second_percent": 11, "third": "Te", "third_percent": 38, "fourth": null, "fourth_percent": 0}, "nominal_atomic_percent": {"Ge": 11.0, "Sb": 51.0, "Te": 38.0}, "method": "One cell of this glass, which learned potentials quenched from the melt and DFT then relaxed. One cell's values scatter about the glass's. The melts were cooled under a load, which was chosen to bring six trial glasses near their measured densities. So fast a quench leaves more disorder than a real glass has, and the composition may really crystallise or unmix. The cells were relaxed in r²SCAN+rVV10 at one k-point, without spin, first by VASP and then more tightly by our DFT code, which moved this cell's atoms by up to 1.00 Å. The density, the neighbours, the spectrum and HSE06's levels are our DFT code's, of the cells as it left them. The moduli, the formation energy and any dielectric constant are VASP's, of the cells as VASP had left them. A cell counts as relaxed if no force is over 0.15 eV/Å. A learned potential proposes how the ions follow a strain or a field, and directions in which it slides are pinned. That can leave one cell's modulus a fifth too high. The moduli are Voigt's averages, an upper bound. Neighbours are counted within 0.4 Å of the sum of their covalent radii but not across four-membered rings, and their means are over the atoms. The mean bond length averages each kind of bond's median. The formation energy is from the elements' crystals and molecules, whose runs had their own cutoff and k-meshes, with no correction. The electrons' responses are plain r²SCAN's. The spectrum is our DFT code's, of independent electrons on a 2×2×2 mesh, with the empty bands raised by HSE06's shift. Tauc's line is fitted where α is 100,000 to 400,000 per cm. The index is at 1550 nm, from that spectrum alone. The index leaves out the defects' absorption, below the Tauc gap or under 0.25 eV in r²SCAN. A nearly gapless cell's index can be a fifth from the others'. In plain r²SCAN this cell's gap is 0.38 eV at Γ, but 0.19 eV on the spectrum's mesh, so a gap at Γ overstates its band gap.", "check_against_measurements": {"summary": "Against measurements on chalcogenide films and glasses, this method's mean error, and its root-mean-square error in a change, were: density 3% low and 4% (32 cases, and 1 with no value); Young's modulus 14% low and 20% (32 cases); index 7% high and 11% (18 cases); dielectric constant κ 4% high and 24% (8 cases, and 2 with no value); Tauc gap 22% low and 29% (27 cases). Over amorphous materials of all sorts, they were 1% high and 2% for 50 bond lengths, and 1% high and 13% for 53 coordination numbers. Between like materials the Tauc gap did no better than predicting no change. There were too few cases to judge dielectric constant κ. No formation energy or thermal conductivity was compared. The check didn't have our DFT code's relaxation, spectra and levels, so the errors with those are untested.", "properties": {"density": {"bar": "met", "least_change_taken_as_resolved": "10%"}, "Young's modulus": {"bar": "missed, with an error in a change of 20%, against a bar of 13% and 44% for predicting no change", "least_change_taken_as_resolved": "22%"}, "refractive index": {"bar": "missed, with an error in a change of 11%, against a bar of 3.5% and 22% for predicting no change", "least_change_taken_as_resolved": "13%"}, "mean bond length": {"bar": "missed, with an error in a change of 2.7% among films, against a bar of 2% and 22% for predicting no change", "least_change_taken_as_resolved": "4%"}, "mean coordination number": {"bar": "missed, with an error in a change of 13% (15% among films), against a bar of 10% and 69% for predicting no change", "least_change_taken_as_resolved": "17%"}}, "failed": {"Tauc gap, between like materials": "an error in a change of 29%, against a bar of 9% and 24% for predicting no change"}}, "atoms_in_the_cell": {"Ge": 11, "Sb": 52, "Te": 39}, "density_g_per_cm3": 6.022, "youngs_modulus_gpa": null, "mean_coordination": 2.941, "mean_bond_length_angstrom": 2.864, "formation_energy_ev_per_atom": 0.067, "refractive_index": 5.982, "tauc_gap_ev": 0.364, "bulk_modulus_gpa": null, "shear_modulus_gpa": null, "hse06_gap_between_levels_at_gamma_ev": 0.54, "failures": ["It gave no response to a field. As VASP had left it, its gap in r²SCAN is under 0.25 eV, which is too narrow for a finite field."], "structure_from_the_learned_potential": {"cubic_cell_side_angstrom": 14.813, "positions_angstrom": {"Ge": [[0.095, 11.819, 1.069], [8.023, 13.562, 2.02], [1.626, 11.09, 11.937], [9.272, 11.435, 2.107], [5.813, 13.335, 7.561], [9.341, 0.867, 1.869], [1.451, 8.168, 9.953], [6.85, 13.281, 9.791], [11.352, 1.875, 13.943], [3.066, 5.393, 12.733], [10.712, 12.749, 7.737]], "Sb": [[7.954, 14.497, 6.4], [5.294, 10.17, 0.409], [3.118, 6.73, 2.911], [1.585, 6.368, 7.985], [1.852, 1.709, 14.443], [3.449, 7.91, 6.343], [8.343, 7.257, 13.659], [0.334, 14.518, 7.309], [9.404, 4.417, 7.663], [4.305, 11.34, 3.282], [6.699, 1.902, 1.01], [3.881, 8.601, 10.891], [13.935, 0.644, 2.323], [8.21, 6.401, 4.763], [6.761, 7.4, 8.653], [12.937, 10.668, 10.016], [10.996, 0.955, 5.987], [4.861, 9.556, 8.289], [4.246, 3.344, 14.1], [13.634, 12.018, 5.334], [5.172, 0.966, 3.319], [14.566, 3.673, 13.753], [9.325, 3.203, 5.008], [9.759, 5.206, 0.551], [6.56, 9.81, 12.523], [12.131, 4.832, 4.095], [4.069, 4.047, 8.268], [11.064, 2.6, 9.105], [1.053, 10.13, 5.699], [0.045, 6.054, 4.176], [6.236, 8.49, 3.998], [3.688, 13.782, 1.752], [1.154, 5.893, 0.906], [7.285, 10.23, 6.041], [0.725, 10.431, 8.796], [2.276, 12.992, 8.868], [14.184, 7.86, 2.063], [6.55, 13.357, 4.163], [14.279, 7.684, 6.454], [8.993, 8.141, 7.023], [3.623, 14.347, 12.872], [10.462, 8.467, 10.504], [11.258, 4.498, 11.383], [13.511, 3.724, 7.996], [2.367, 7.715, 13.867], [2.767, 0.4, 5.713], [14.721, 7.535, 12.086], [5.509, 5.865, 6.552], [9.982, 13.099, 11.726], [12.227, 9.88, 3.962], [6.734, 2.211, 5.985], [10.823, 8.728, 13.428]], "Te": [[12.265, 3.056, 1.274], [1.157, 13.769, 11.456], [12.692, 6.934, 9.813], [9.652, 11.248, 4.705], [8.051, 0.263, 11.29], [4.487, 1.998, 11.638], [13.988, 10.382, 12.858], [11.89, 10.314, 7.249], [4.894, 5.94, 10.94], [10.552, 14.356, 14.64], [6.147, 13.281, 0.185], [9.239, 3.146, 13.08], [11.749, 6.064, 6.631], [0.784, 13.26, 3.349], [7.847, 9.243, 1.641], [8.762, 11.249, 13.56], [0.659, 1.868, 9.088], [1.671, 9.588, 2.771], [7.016, 4.489, 2.038], [4.421, 4.203, 3.736], [8.82, 11.498, 9.485], [2.451, 3.36, 5.815], [12.229, 6.269, 14.091], [0.941, 4.664, 11.301], [4.218, 0.582, 8.189], [14.331, 14.207, 14.578], [11.783, 11.024, 1.397], [13.501, 2.345, 5.46], [11.203, 14.28, 3.608], [10.396, 7.044, 2.924], [6.928, 2.999, 8.778], [12.618, 13.47, 9.634], [1.517, 2.329, 2.32], [2.562, 11.512, 14.46], [5.031, 12.101, 11.35], [8.821, 6.105, 10.993], [13.115, 1.876, 12.019], [3.401, 11.983, 5.97], [4.987, 7.207, 0.642]]}}, "structure_relaxed_by_dft": {"cubic_cell_side_angstrom": 14.945, "positions_angstrom": {"Ge": [[0.005, 12.259, 0.984], [8.025, 13.451, 1.962], [1.528, 11.227, 12.255], [9.179, 11.3, 2.124], [5.958, 13.391, 7.669], [9.433, 0.585, 1.848], [1.247, 8.495, 9.908], [6.835, 13.223, 10.014], [11.4, 1.799, 14.1], [3.14, 5.551, 13.023], [10.623, 13.3, 8.181]], "Sb": [[8.163, 14.582, 6.531], [4.68, 9.316, 0.058], [3.47, 6.779, 2.76], [1.359, 6.555, 8.068], [1.988, 2.007, 14.308], [3.404, 7.785, 6.417], [8.308, 7.07, 13.717], [0.469, 14.789, 7.415], [9.353, 4.358, 7.847], [4.535, 11.479, 3.212], [6.798, 1.719, 0.873], [3.786, 8.687, 10.681], [14.316, 0.886, 2.4], [8.367, 6.406, 4.845], [6.878, 7.913, 8.799], [12.895, 10.965, 10.24], [11.237, 0.88, 6.013], [4.689, 9.754, 8.162], [4.673, 3.272, 14.152], [13.737, 12.31, 5.211], [5.385, 1.03, 3.347], [14.484, 4.113, 14.064], [9.578, 3.145, 5.192], [9.814, 5.092, 0.547], [6.345, 9.523, 12.572], [12.357, 4.898, 4.086], [4.674, 4.13, 8.792], [11.102, 2.553, 9.236], [0.996, 10.297, 5.589], [0.099, 6.115, 4.15], [6.454, 8.48, 4.07], [3.866, 13.87, 1.797], [1.398, 6.249, 0.746], [7.569, 10.3, 6.024], [0.421, 10.744, 8.754], [2.259, 13.096, 9.021], [14.363, 7.931, 2.032], [6.597, 13.457, 4.21], [14.279, 7.758, 6.368], [9.192, 8.188, 7.063], [3.434, 14.623, 13.19], [10.333, 8.429, 10.521], [11.279, 4.435, 11.506], [13.632, 3.713, 8.211], [2.336, 8.106, 13.723], [2.845, 0.51, 5.735], [14.672, 7.781, 12.066], [5.715, 6.072, 6.902], [10.051, 12.953, 11.957], [12.278, 10.078, 3.967], [6.97, 2.074, 5.799], [10.611, 8.782, 13.437]], "Te": [[12.113, 2.944, 1.375], [1.153, 13.911, 11.518], [12.703, 7.086, 9.916], [9.814, 11.501, 4.677], [8.153, 14.933, 11.544], [4.696, 1.857, 11.717], [13.935, 10.687, 12.98], [11.917, 11.053, 7.334], [4.933, 6.031, 11.034], [10.757, 14.312, 14.697], [6.174, 13.207, 0.127], [9.28, 3.073, 13.189], [11.947, 6.019, 6.673], [0.881, 13.473, 3.269], [7.698, 9.187, 1.63], [8.573, 10.975, 13.739], [0.885, 2.026, 9.133], [1.483, 9.789, 2.753], [7.521, 4.133, 2.14], [4.501, 4.353, 3.959], [8.827, 11.536, 9.521], [2.614, 3.459, 5.905], [12.457, 6.282, 14.135], [0.835, 4.996, 11.602], [4.369, 0.551, 8.149], [14.493, 14.725, 14.771], [11.659, 11.001, 1.357], [13.703, 2.423, 5.666], [11.502, 14.407, 3.591], [10.515, 6.959, 2.925], [7.227, 2.922, 9.208], [12.52, 13.805, 10.172], [1.842, 2.391, 2.126], [2.412, 11.921, 14.686], [5.05, 11.957, 11.515], [8.791, 6.039, 11.025], [13.242, 2.134, 12.263], [3.369, 11.991, 5.765], [5.462, 6.612, 0.671]]}}, "structure_as_vasp_had_left_it": {"cubic_cell_side_angstrom": 14.942, "positions_angstrom": {"Ge": [[0.157, 12.11, 1.058], [8.01, 13.492, 2.049], [1.616, 11.235, 12.201], [9.279, 11.384, 2.14], [5.939, 13.372, 7.67], [9.157, 0.762, 1.858], [1.308, 8.429, 10.043], [6.955, 13.274, 9.946], [11.323, 1.819, 14.114], [2.973, 5.575, 12.799], [10.715, 13.215, 8.11]], "Sb": [[8.144, 14.546, 6.469], [5.289, 10.02, 0.406], [3.463, 6.81, 2.715], [1.427, 6.503, 8.163], [1.811, 2.034, 14.438], [3.308, 7.921, 6.453], [8.355, 7.191, 13.627], [0.429, 14.707, 7.438], [9.446, 4.344, 7.767], [4.406, 11.349, 3.377], [6.706, 1.702, 0.839], [3.84, 8.784, 10.831], [14.224, 0.773, 2.465], [8.33, 6.351, 4.718], [6.84, 7.794, 8.775], [12.892, 10.816, 10.247], [11.33, 0.877, 6.016], [4.725, 9.785, 8.262], [4.302, 3.596, 14.121], [13.679, 12.313, 5.238], [5.312, 0.966, 3.302], [14.401, 3.981, 14.015], [9.642, 3.131, 5.105], [9.868, 5.212, 0.463], [6.489, 9.816, 12.62], [12.474, 4.848, 4.105], [4.313, 4.199, 8.42], [11.117, 2.437, 9.155], [0.96, 10.27, 5.704], [0.186, 6.089, 4.275], [6.411, 8.523, 3.992], [3.878, 13.807, 1.791], [1.275, 6.049, 0.864], [7.554, 10.22, 6.063], [0.442, 10.629, 8.829], [2.251, 13.024, 8.99], [14.352, 7.864, 2.161], [6.549, 13.421, 4.263], [14.323, 7.727, 6.496], [9.165, 8.057, 7.039], [3.412, 14.778, 13.229], [10.328, 8.311, 10.349], [11.245, 4.361, 11.403], [13.633, 3.664, 8.214], [2.254, 7.926, 13.887], [2.868, 0.475, 5.863], [14.767, 7.761, 12.246], [5.633, 6.147, 6.75], [10.087, 13.21, 11.921], [12.352, 10.019, 3.948], [7.009, 2.122, 5.82], [10.725, 8.777, 13.268]], "Te": [[12.097, 2.972, 1.369], [1.171, 13.883, 11.596], [12.643, 6.871, 9.835], [9.83, 11.409, 4.722], [8.258, 0.259, 11.214], [4.539, 2.071, 11.754], [14.043, 10.637, 13.002], [11.923, 10.897, 7.345], [4.859, 6.093, 11.013], [10.521, 14.389, 14.725], [6.238, 13.168, 0.142], [9.221, 3.109, 13.187], [11.958, 5.964, 6.713], [0.906, 13.445, 3.343], [7.882, 9.159, 1.585], [8.794, 11.123, 13.694], [0.749, 1.882, 9.245], [1.562, 9.753, 2.806], [7.347, 4.2, 2.078], [4.812, 4.385, 3.612], [8.912, 11.534, 9.532], [2.803, 3.403, 5.921], [12.286, 6.268, 14.023], [0.729, 4.852, 11.525], [4.279, 0.44, 8.361], [14.439, 14.556, 14.83], [11.737, 10.996, 1.347], [13.79, 2.425, 5.58], [11.591, 14.273, 3.67], [10.548, 6.959, 2.917], [6.965, 2.935, 8.76], [12.627, 13.681, 10.1], [1.792, 2.349, 2.269], [2.572, 11.824, 14.652], [5.165, 12.224, 11.597], [8.749, 5.951, 10.972], [13.166, 1.988, 12.251], [3.287, 12.057, 6.013], [5.244, 7.047, 0.514]]}}, "notes_on_the_results": {"why_null": "Values of youngs_modulus_gpa, bulk_modulus_gpa and shear_modulus_gpa that aren't known to be sound are left out."}, "run_times": ["melt and quench on a learned NEP in LAMMPS, and an anneal on PET-MAD-S 1.6, 6 runs (98 to 102 atoms): 684 to 1,430 s each on 4 vCPUs (AMD EPYC, Intel Xeon).", "r²SCAN+rVV10 relaxation in our DFT code, 6 runs (98 to 102 atoms): 58 to 581 s each on 8 vCPUs (AMD EPYC, Intel Xeon).", "r²SCAN optical spectrum and HSE06 levels in our DFT code, 6 runs (98 to 102 atoms): 117 to 265 s each on 16 vCPUs (AMD EPYC, Intel Xeon)."]}